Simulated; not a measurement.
{"fragment": "SiHI3", "formula": "SiHI3", "face": "ScSi(010)", "about": "Part of a network of reactions for the thermal atomic layer deposition of ScSi on itself. The slab was cut from the crystal at rev-vdW-DF2's lattice (a = 3.975, b = 9.870, c = 3.658 Å), and is 7.6 Å thick, with its lowest 50% of atoms held and Sc and Si outermost. In rev-vdW-DF2 it had the lowest surface energy of 26 endings of 9 low-index faces that aren't polar, each in its smallest cell, at chemical potentials midway between those of the film's equilibria with its two neighbouring solids. In rev-vdW-DF2's tests of this slab with Cl, CO and an adatom, a finer k-mesh than the energies' moved an energy of adsorption by up to 0.01 eV (0.6%), a wider cell (where the site was the same) by 0.007 eV (0.3%), and more held layers by 0.02 eV (1.1%), where the percentages are of those energies' mean size. Its low work function can bring the program's warning of density in the vacuum, but 7.5 Å more vacuum moved the energies of HN(CH₃)₂, CH₃ and Br by at most 0.001 eV (0.1% of their binding).", "method": "Plane-wave PAW DFT. rev-vdW-DF2 made the structures and vibrations, from starts that learned potentials proposed, and r²SCAN+rVV10, optB88-vdW and RPBE are single points on those structures. optB88-vdW is close kin to rev-vdW-DF2, so their agreement shows little, and RPBE has no dispersion, so it binds large fragments too weakly. A star marks what is adsorbed. Each fragment is alone in its cell on a clean face, where a film that grows is crowded and rough. Energies are electronic, with no zero-point energy unless they say so. The slab is Sc32Si32, with its lowest 32 atoms held, in a cell of 1.16 nm² by 25 Å, with a dipole correction. Its k-mesh is 2×2 shifted for structures and 3×3 for energies, which are extrapolated from a Gaussian smearing of 0.2 eV. Each energy had a search for lower electronic states. rev-vdW-DF2's also tested for a magnet, and the other methods have spin only where it found one. Free molecules and solids were relaxed in rev-vdW-DF2 too, in cells and meshes of their own, and each method has one cutoff for them and the slab. Atoms count as bonded within 1.22 times the sum of their covalent radii plus 0.1 Å, and hollows of different stacking aren't told apart. Wavenumbers are with the slab held still, so by the reduced mass the stretch of a bond to one of its atoms is too low, by up to about half where that atom is much the lighter.", "search": "The learned potential PET-MAD relaxed 112 starts, which were made by bringing the free molecule down onto the face, and as that could put its centre on the slab, 48 more that were docked. It then tried 64 changes to the lowest. Another learned potential relaxed 144 more starts. DFT relaxed 2 of the proposed structures.", "known_errors": ["Against 9 binding energies of H, O and small molecules on Ru, Rh and Ir, derived from measurements, the mean absolute error was 0.33 eV (29% of the mean size) in rev-vdW-DF2, 0.49 (43%) in r²SCAN+rVV10, 0.33 (29%) in optB88-vdW and 0.29 (25%) in RPBE. In rev-vdW-DF2, all of them were too strong. RPBE's error is mostly that of NH₃ and two alkanes, which it binds too weakly or not at all. In rev-vdW-DF2, 7 differences between them of over 0.2 eV (0.61 on average) were 25% off, and 100% had the right sign. So rev-vdW-DF2 missed our pass mark (0.2 eV and 25%, with differences under 50% off and 85% right in sign). Trends between faces are barely tested. No measured case had a halogen, a precursor or a large ligand, or was on Mo or a compound.", "A random 75 early fragments were searched again, about three times as hard and from another seed. In rev-vdW-DF2 that found a state over 0.1 eV lower (3% of a mean formation energy) in 6 of them, by at most 0.8 eV. The larger ones among them had had about 50 to 65 starts on PET-MAD, where later ones have 112."], "first_starts_that_became_something_else_on_PET-MAD": {"SiH* + 3 I*": 74, "SiHI2* + I*": 26, "SiHI* + 2 I*": 10}, "outcome": "No minimum was found in which it stays whole. In rev-vdW-DF2 the lowest of its starts relaxed to SiHI* + 2 I*.", "doubts": ["Some of these results are doubtful; see the notes after them."], "notes_on_the_results": {"doubts": ["It has a pose in rev-vdW-DF2 that counts as broken, though its I–Si distance is only 3.25 Å, so whether it stays whole depends on where a bond is taken to end."]}, "run_times": ["a search for a fragment's poses with the learned potential PET-MAD (69 atoms): 804 s on 16 vCPUs (Intel Xeon).", "relaxations with a learned potential, and not DFT (69 atoms): 22 s on one shared H100.", "rev-vdW-DF2 relaxation of a slab, 3 runs (64 to 69 atoms): 66 to 256 s each on 16 vCPUs (AMD EPYC, Intel Xeon).", "rev-vdW-DF2 single point on a slab, with a search for lower electronic states, 2 runs (64 atoms): 26 to 242 s each on 16 vCPUs (AMD EPYC, Intel Xeon).", "r²SCAN+rVV10 single point on a slab, with a search for lower electronic states (64 atoms): 99 s on 16 vCPUs (AMD EPYC).", "optB88-vdW single point on a slab, with a search for lower electronic states (64 atoms): 34 s on 16 vCPUs (AMD EPYC).", "RPBE single point on a slab, with a search for lower electronic states (64 atoms): 48 s on 16 vCPUs (Intel Xeon)."]}